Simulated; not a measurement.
{"material": "amorphous SiO₂/largely crystalline HfO₂ with an oxide layer of Ti, at 3.6×10¹⁴ cations/cm²", "family": "thinner and thicker dipole layers between amorphous silica and largely crystalline hafnia", "design": {"dopant": "Ti", "codopant": null, "share": 50, "cations": 4}, "added_cations_1e14_per_cm2": {"Ti": 3.63}, "method": "Learned potentials made this structure. NEP89 quenched the two films, and PET-MAD relaxed them, and then, with every mass set to 25 u, melted the middle of the stack at 5000 K, held it at 3200 K for 4.5 ps, cooled it to 1400 K in 9 ps and then to 100 K, and relaxed it. r²SCAN at 500 eV (PAW, Γ point, dipole correction) then relaxed it for up to 12 steps, towards 0.12 eV/Å. Atoms tagged 0 stayed where the potentials put them, and those tagged 2 moved as one body. The undoped stacks' and crystalline oxides' values were calculated beforehand in the DFT code, with the same PAW files. A threshold shift is the vacuum step of a blank, which is the same stack with a layer of HfO₂, less this stack's. The blank's layer has as many cations as this one. What HSE06 adds to the blank is taken from a blank with eight. No cell was tested for whether bonds still join the silica to the hafnia.", "check_against_measurements": "At this dose the method failed its check. With La, Al and Y, mean shifts from the blank were 0.165 V off, where predicting no shift gives 0.166, though the three came out in the measured order. From the stack with no layer, which wasn't the check's zero, they were 0.05 V off. The measured values were interpolated or scaled from other doses, and the other elements and quantities are unchecked at this one. Measured with Ti alone, in other stacks: about +0.25 V for 1 nm of its oxide (Maeng et al., Applied Physics Letters 96, 082905, 2010).", "limits": "There is no silicon channel, gate metal or fixed charge, and the layer was put at the interface by hand. The potentials have no explicit long-range electrostatics. PET-MAD's energies favour large dipoles more than r²SCAN's do, so it probably exaggerates differences between layers. The slab's free faces can set its gap. The melt's height is fixed by an assumed volume for each oxide, which the added thickness mostly repeats.", "note": "This is one small glass. Its step scatters from glass to glass by 0.6 to 1.2 V, depending on the layer, so only the mean of many is a prediction. A state's shares are as the DFT code divides it among the atoms, and another division would give other shares.", "zero_of_the_shifts": "The blank only adds HfO₂ to HfO₂, which should shift nothing, yet its vacuum step lies 0.21 ± 0.05 V from that of the stack with no layer, for an unknown cause. So the zero of these shifts is unsure by about that much, and those from the blank were mostly more negative than the measured ones. This layer's mean shift is negative from the blank and positive from the stack with no layer, so the calculation doesn't show which way it moves a threshold.", "threshold_shift_of_all_cells_V": {"mean": -0.083, "standard_error": 0.065, "cells": 126, "mean_from_the_stack_with_no_layer": 0.122}, "r2SCAN": {"vacuum_step_hafnia_less_silica_eV": -1.08, "slab_gap_eV": 3.112, "highest_filled_state_shares": {"O": 0.95, "Si": 0.0, "Hf": 0.05, "Ti": 0.0}, "lowest_empty_state_shares": {"O": 0.21, "Si": 0.02, "Hf": 0.01, "Ti": 0.77}, "threshold_shift_V": -0.275, "largest_force_left_eV_per_angstrom": 0.119, "dopants": {"Ti": {"effective_coordination_number": 4.13, "oxygen_bond_angstrom": 1.834, "share_of_its_oxygens_on_Si": 0.6, "share_of_its_oxygens_on_Hf": 0.4}}, "Si_O_Si_bridges": 41, "oxygens_on_one_Si": 14, "O_O_bonds": 0}, "structure_from_the_learned_potentials": {"cell_angstrom": [10.5, 10.5, 28.0], "elements": "O O O O O O Si Si O Si Si O Si Si O O O Si O O O O O Si O Si O O O O O O Si O O Si Si Si O Si O O O O Si O O O Si O O Si Si Si O Si O O O Si O Si O O O Si O O O Si O O O Hf O Hf O O Hf O O O O O Hf Hf O O O O O O Hf O Hf O O O O Hf O O O O O O Hf Hf Hf Hf O O Hf O O O Hf Hf O O O Hf O O O Hf Hf Hf O Hf O O O Hf Hf O O Hf O O O O O Hf O O Ti Ti O Ti O O O Ti O O", "tags": "010010110101110000001111100001100101110110010101000011100010001111111111211221122212122212112112111122211112121122222122212122222121121112112111111111111111", "positions_angstrom": [[6.141, 8.973, 7.476], [1.034, 5.475, 14.117], [9.391, 1.949, 9.236], [10.166, 5.298, 6.43], [1.218, 7.736, 9.943], [6.963, 2.756, 8.588], [8.332, 3.215, 9.354], [5.046, 9.305, 13.292], [1.742, 6.793, 5.658], [4.167, 10.217, 10.618], [8.683, 5.002, 7.036], [8.346, 0.357, 11.225], [0.876, 3.997, 14.704], [5.537, 3.223, 14.513], [5.403, 3.307, 6.631], [3.148, 7.397, 7.835], [1.824, 9.548, 8.159], [3.17, 6.574, 6.43], [3.683, 3.306, 8.608], [4.172, 9.455, 9.225], [5.572, 0.554, 10.696], [0.738, 2.848, 13.596], [9.964, 3.942, 15.542], [3.053, 3.867, 10.055], [3.892, 6.899, 10.324], [0.199, 6.823, 6.18], [8.494, 9.266, 6.752], [4.538, 7.1, 5.702], [6.724, 8.22, 5.181], [2.243, 2.895, 11.039], [2.797, 1.251, 13.197], [7.877, 6.436, 6.815], [0.592, 8.653, 8.746], [2.06, 5.173, 9.901], [10.077, 9.801, 9.229], [9.018, 0.424, 9.712], [2.274, 6.665, 10.567], [6.826, 10.286, 11.412], [7.638, 0.006, 8.99], [6.726, 7.411, 11.929], [5.215, 0.024, 17.231], [3.407, 5.007, 6.682], [8.854, 4.558, 8.61], [2.026, 6.769, 12.155], [5.357, 8.448, 6.119], [8.104, 7.303, 12.744], [4.016, 9.436, 6.461], [8.86, 1.821, 13.372], [8.147, 7.855, 5.97], [7.968, 3.675, 6.351], [6.979, 1.038, 6.643], [7.304, 10.127, 7.464], [2.074, 1.446, 11.734], [5.027, 5.742, 10.108], [1.944, 3.542, 15.842], [4.506, 4.257, 7.597], [0.11, 7.644, 7.582], [5.345, 5.358, 8.511], [6.754, 8.709, 10.97], [3.329, 9.028, 7.91], [9.567, 7.525, 5.202], [6.842, 2.643, 6.979], [8.07, 3.501, 10.904], [6.966, 8.916, 15.199], [2.786, 0.523, 10.632], [10.415, 1.426, 13.448], [4.41, 4.401, 10.792], [2.358, 0.497, 16.56], [5.613, 7.694, 13.246], [1.792, 6.873, 13.753], [3.375, 7.825, 18.848], [0.528, 0.982, 11.978], [10.372, 3.578, 22.817], [3.491, 9.285, 17.45], [4.955, 7.948, 16.812], [10.37, 10.268, 21.292], [5.121, 9.15, 21.005], [8.698, 5.03, 17.261], [5.119, 6.53, 18.65], [5.12, 6.428, 20.806], [5.121, 3.899, 20.996], [6.869, 3.579, 22.815], [6.789, 3.322, 15.591], [8.62, 9.154, 20.999], [5.502, 1.425, 18.706], [6.87, 5.017, 21.286], [10.373, 6.384, 22.757], [10.368, 1.135, 22.769], [6.739, 5.35, 19.225], [1.62, 9.149, 21.0], [10.317, 5.176, 19.226], [3.506, 5.234, 19.172], [1.62, 7.676, 22.389], [3.25, 0.057, 19.08], [3.18, 4.172, 17.449], [8.622, 3.904, 21.003], [7.214, 2.264, 18.374], [4.734, 5.419, 16.944], [6.998, 7.664, 18.293], [6.829, 9.291, 17.172], [5.128, 1.178, 20.808], [8.621, 6.431, 20.803], [3.368, 8.824, 22.819], [6.938, 10.308, 19.144], [4.188, 9.776, 14.593], [1.594, 8.545, 17.102], [4.938, 6.444, 15.218], [1.621, 2.43, 22.394], [8.534, 6.399, 18.739], [5.12, 7.678, 22.392], [4.514, 2.121, 15.132], [8.289, 4.567, 13.657], [10.373, 5.015, 21.286], [3.371, 6.382, 22.761], [1.625, 6.426, 20.803], [10.369, 8.826, 22.816], [3.37, 10.263, 21.291], [0.208, 9.174, 15.754], [6.87, 6.385, 22.76], [6.871, 8.827, 22.818], [8.622, 1.183, 20.808], [1.554, 1.204, 18.588], [1.622, 3.896, 20.999], [9.367, 7.73, 15.608], [3.372, 3.576, 22.816], [3.372, 5.014, 21.286], [8.62, 7.681, 22.388], [5.122, 2.431, 22.39], [3.373, 1.134, 22.76], [8.712, 0.941, 18.583], [1.617, 1.176, 20.811], [1.515, 5.596, 17.304], [4.101, 9.315, 11.976], [6.871, 10.269, 21.293], [0.086, 4.059, 17.547], [0.022, 0.051, 19.201], [4.833, 4.654, 14.368], [8.621, 2.43, 22.394], [7.062, 6.164, 15.353], [4.206, 2.61, 17.928], [6.875, 1.136, 22.768], [6.14, 2.747, 13.089], [3.188, 6.914, 14.569], [1.4, 6.99, 18.704], [0.186, 0.354, 14.624], [10.07, 7.683, 18.615], [3.27, 0.89, 14.903], [7.858, 3.152, 12.666], [6.324, 6.168, 10.988], [8.089, 4.541, 15.514], [10.154, 2.092, 17.742], [8.683, 10.126, 17.049], [1.026, 8.214, 14.233], [7.946, 7.594, 14.574], [1.722, 3.165, 18.533], [6.362, 10.232, 12.989]]}, "structure_after_r2SCAN": {"cell_angstrom": [10.5, 10.5, 28.0], "elements": "O O O O O O Si Si O Si Si O Si Si O O O Si O O O O O Si O Si O O O O O O Si O O Si Si Si O Si O O O O Si O O O Si O O Si Si Si O Si O O O Si O Si O O O Si O O O Si O O O Hf O Hf O O Hf O O O O O Hf Hf O O O O O O Hf O Hf O O O O Hf O O O O O O Hf Hf Hf Hf O O Hf O O O Hf Hf O O O Hf O O O Hf Hf Hf O Hf O O O Hf Hf O O Hf O O O O O Hf O O Ti Ti O Ti O O O Ti O O", "tags": "010010110101110000001111100001100101110110010101000011100010001111111111211221122212122212112112111122211112121122222122212122222121121112112111111111111111", "positions_angstrom": [[6.141, 8.973, 7.476], [1.325, 5.405, 14.116], [9.391, 1.949, 9.236], [10.166, 5.298, 6.43], [1.234, 7.74, 9.94], [6.963, 2.756, 8.588], [8.338, 3.214, 9.353], [5.127, 9.284, 13.274], [1.742, 6.793, 5.658], [4.227, 10.219, 10.613], [8.683, 5.002, 7.036], [8.381, 0.412, 11.221], [1.184, 3.918, 14.678], [5.816, 3.15, 14.515], [5.403, 3.307, 6.631], [3.148, 7.397, 7.835], [1.824, 9.548, 8.159], [3.17, 6.574, 6.43], [3.683, 3.306, 8.608], [4.172, 9.455, 9.225], [5.625, 0.558, 10.681], [0.942, 2.78, 13.572], [10.291, 3.863, 15.546], [3.077, 3.881, 10.056], [3.928, 6.92, 10.297], [0.199, 6.823, 6.18], [8.494, 9.266, 6.752], [4.538, 7.1, 5.702], [6.724, 8.22, 5.181], [2.269, 2.924, 11.059], [3.043, 1.295, 13.177], [7.877, 6.436, 6.815], [0.592, 8.653, 8.746], [2.091, 5.189, 9.884], [10.077, 9.801, 9.229], [9.023, 0.429, 9.697], [2.314, 6.679, 10.547], [6.876, 10.308, 11.409], [7.638, 0.006, 8.99], [6.84, 7.421, 11.881], [5.552, -0.063, 17.185], [3.407, 5.007, 6.682], [8.854, 4.558, 8.61], [2.111, 6.779, 12.139], [5.357, 8.448, 6.119], [8.246, 7.271, 12.639], [4.016, 9.436, 6.461], [9.07, 1.708, 13.45], [8.147, 7.855, 5.97], [7.968, 3.675, 6.351], [6.979, 1.038, 6.643], [7.304, 10.127, 7.464], [2.209, 1.47, 11.766], [5.055, 5.758, 10.104], [2.33, 3.428, 15.723], [4.506, 4.257, 7.597], [0.11, 7.644, 7.582], [5.345, 5.358, 8.511], [6.849, 8.737, 10.949], [3.329, 9.028, 7.91], [9.567, 7.525, 5.202], [6.842, 2.643, 6.979], [8.146, 3.497, 10.911], [7.274, 8.87, 15.112], [2.893, 0.586, 10.619], [10.629, 1.343, 13.516], [4.432, 4.424, 10.796], [2.644, 0.451, 16.59], [5.75, 7.699, 13.203], [2.023, 6.834, 13.751], [3.73, 7.752, 18.784], [0.713, 0.881, 12.046], [10.716, 3.488, 22.773], [3.817, 9.213, 17.385], [5.287, 7.877, 16.732], [10.714, 10.179, 21.248], [5.464, 9.06, 20.96], [9.013, 5.018, 17.188], [5.463, 6.437, 18.602], [5.464, 6.338, 20.761], [5.465, 3.809, 20.951], [7.212, 3.489, 22.771], [7.096, 3.288, 15.559], [8.964, 9.064, 20.955], [5.825, 1.321, 18.667], [7.214, 4.927, 21.241], [10.717, 6.295, 22.713], [10.712, 1.045, 22.725], [7.084, 5.276, 19.18], [1.963, 9.059, 20.956], [10.609, 5.078, 19.19], [3.824, 5.156, 19.122], [1.963, 7.586, 22.345], [3.597, -0.029, 19.042], [3.505, 4.077, 17.396], [8.965, 3.814, 20.959], [7.539, 2.155, 18.347], [5.032, 5.358, 16.897], [7.325, 7.584, 18.227], [7.154, 9.205, 17.103], [5.472, 1.088, 20.764], [8.964, 6.341, 20.758], [3.711, 8.735, 22.775], [7.28, 10.199, 19.087], [4.311, 9.744, 14.61], [1.926, 8.45, 17.065], [5.211, 6.384, 15.164], [1.964, 2.34, 22.35], [8.873, 6.345, 18.698], [5.464, 7.588, 22.348], [4.824, 2.026, 15.147], [8.636, 4.493, 13.617], [10.716, 4.925, 21.242], [3.715, 6.292, 22.717], [1.969, 6.336, 20.759], [10.712, 8.736, 22.772], [3.714, 10.173, 21.247], [0.446, 9.095, 15.825], [7.213, 6.295, 22.716], [7.214, 8.737, 22.774], [8.965, 1.094, 20.764], [1.89, 1.124, 18.568], [1.966, 3.807, 20.955], [9.629, 7.628, 15.583], [3.715, 3.486, 22.772], [3.715, 4.925, 21.242], [8.963, 7.591, 22.343], [5.466, 2.341, 22.346], [3.717, 1.044, 22.716], [9.042, 0.833, 18.553], [1.96, 1.087, 20.767], [1.834, 5.486, 17.258], [4.164, 9.309, 11.97], [7.214, 10.179, 21.249], [0.376, 3.976, 17.543], [0.359, -0.046, 19.158], [5.082, 4.566, 14.368], [8.965, 2.341, 22.35], [7.326, 6.11, 15.236], [4.529, 2.528, 17.926], [7.219, 1.046, 22.724], [6.407, 2.693, 13.081], [3.465, 6.857, 14.48], [1.776, 6.899, 18.646], [0.483, 0.307, 14.702], [10.438, 7.593, 18.562], [3.46, 0.912, 14.904], [8.127, 3.066, 12.67], [6.372, 6.195, 10.946], [8.403, 4.504, 15.462], [10.452, 2.025, 17.754], [9.047, 9.996, 16.999], [1.273, 8.158, 14.289], [8.237, 7.545, 14.488], [2.041, 3.083, 18.458], [6.414, 10.247, 12.98]]}, "run_times": ["melt and quench of 2 cells with the learned potential PET-MAD, 64 runs (156 atoms): 2,020 to 5,730 s each on 4 vCPUs (AMD EPYC, Intel Xeon).", "r²SCAN relaxation, 128 runs (156 atoms): 102 to 724 s each on 16 vCPUs (AMD EPYC, Intel Xeon).", "HSE06 single point, 4 runs (156 atoms): 364 to 575 s each on 16 vCPUs (AMD EPYC)."]}